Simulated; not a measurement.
{"formula": "Ca2Au5Ga3", "space_group": "P-4m2", "property": "optical response and colour of a metal", "method": {"name": "r²SCAN", "program": "dft", "known_error": "In our tests on 21 metals, its reflectance near 633 nm missed the measured one by 4 percentage points in the median, but by 19 to 28 in copper, TiN and AuAl₂, and in an earlier test by 38 in VN."}, "notes": ["The spectrum is that of independent particles, without local fields or spin–orbit coupling. The free electrons' damping isn't calculated, but taken as 0.1 eV. The transitions between bands are smeared by 0.1 eV, and their lifetimes, which would smooth peaks and dips, are left out.", "A reflectance is a flat surface's at normal incidence, and the colour is that of its mirror reflection in daylight. They and ε are means over polarisations. The film is free-standing and has that mean ε, and the sunlight is AM1.5G. The sphere is far smaller than the wavelength, and a value for a range is a mean over photon energy. The dip is the lowest clear local minimum from 390 to 750 nm, and its place is only rough.", "r²SCAN puts the filled d bands of Au too high, so any transitions from them begin too low, in a true metal by some tenths of an eV.", "The lowest plasmon is taken as the first energy at which ε₁ rises through zero with an ε₂ under 2, or under 5 if that zero is sharp. The strongest peak of energy loss can lie far higher. Over 8 eV ε₁ often grazes zero, so the plasmon can be many eV wide, and another zero could have counted. Its energy hasn't been tested against measurement."], "structure": {"cell": {"a": 4.181, "c": 11.707}, "sites": [["Ca", "2g", 0, 0.5, 0.2493], ["Au", "1a", 0, 0, 0], ["Au", "1b", 0.5, 0.5, 0], ["Au", "1c", 0.5, 0.5, 0.5], ["Au", "2g", 0, 0.5, 0.8402], ["Ga", "1d", 0, 0, 0.5], ["Ga", "2g", 0, 0.5, 0.6305]], "relaxed_in": "r²SCAN", "starting_structure": "a calculated one from the Alexandria database"}, "values": {"unscreened_plasma_energy_of_free_electrons_eV": 5.02, "least_unscreened_plasma_energy_over_polarisations_eV": 3.35, "polarisation_of_plasmon_and_onset": "across c", "lowest_plasmon_eV": 9.71, "interband_onset_eV": null, "reflectance_percent": {"450 nm": 54, "550 nm": 61, "633 nm": 58, "650 nm": 60}, "permittivity_at_633_nm": {"ε1": -6.6, "ε2": 13}, "dip_in_reflectance": {"wavelength_nm": 610, "reflectance_percent": 57}, "interband_ε2": {"0.5 eV": 52, "0.75 eV": 34, "1 eV": 50, "1.25 eV": 34, "1.5 eV": 22, "2 eV": 13, "3 eV": 9.1, "5 eV": 6.8}, "plasmonic_quality_−ε1/ε2_at_633_nm": 0.5, "colour_CIELAB": {"L*": 82, "a*": -6, "b*": 5, "C*": 8}, "sunlight_absorbed_by_an_opaque_piece_percent": 33, "daylight_through_a_10_nm_film_percent": 28, "width_of_hyperbolic_range_eV": 0.0, "absorption_of_a_small_sphere_in_water_um2_per_um3": {"400 to 700 nm": 23, "700 to 1350 nm": 4.7}, "mean_interband_ε2_from_800_to_2500_nm": 37}, "ground_state": {"method": "r²SCAN", "program": "dft", "energy_above_hull_meV_per_atom": 78, "magnetic_order": "none"}, "notes_on_the_results": {"notes": ["The free electrons' plasma energy is 5.02 eV (5.7 across c and 3.3 along c). The plasmon is given for light polarised across c, where the crystal conducts best. With the transitions between bands, the lowest plasmon lies at 9.71 eV, where that polarisation's ε₁ rises through zero and ε₂, with the free electrons' part, is 1.9.", "Up to 8 eV, the mean ε₂ of the transitions between bands has a local peak of 50 at 1.0 eV. For light polarised across c, the ε₂ of the transitions between bands is already over 1 at 0.3 eV, the lowest energy that is looked at, so no onset is given. A clear window, in which it stays under 1 just above the plasmon, is looked for only where the plasmon lies under 5 eV.", "At 633 nm, by axis, ε is −3.1 + 13i across c and −14 + 14i along c. Depending on the polarisation, it reflects 52% across c and 71% along c, a contrast of 19 points.", "The absorption of a small sphere of it in water has no strong, clear peak between 0.5 and 5 eV, but rises to 78 μm² per μm³ by 5 eV. The sphere's plasmon needs ε₁ near −3.5 and a small ε₂.", "From 3.52 eV to 4.17 eV, ε₁ is negative for one polarisation and positive for another, and that is the widest of several such stretches. But to count as hyperbolic it has to be larger in size than ε₂ in both, and no such range is 0.05 eV wide. Within that stretch it comes nearest at 3.68 eV, where ε is −1.9 + 8.2i across c and 0.99 + 7.1i along c."]}, "run_times": {"this_property": ["r²SCAN single point with independent-particle optics (10 atoms, 288 k-points, 151 bands, k·p interpolation between the k-points): 4.4 min on 4 vCPUs (Intel Xeon)."]}}